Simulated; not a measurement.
{"formula": "Cr4MnRh15", "space_group": "P4/mmm", "property": "orbital make-up of the electronic states", "method": {"name": "r²SCAN, with Löwdin's projections of the states", "program": "our DFT code", "known_error": "In our tests on 61 crystals, our DFT code and VASP agreed within 0.05 eV on a centre and 1 point on a share nine times in ten, but another choice of orbitals often changes a share by 10 to 60% of itself, and typically moves a centre by 0.1 eV, or by 0.3 for an early metal's d and 0.7 for a metal's p."}, "notes": ["Our DFT code projects the states on free atoms' orbitals, made orthogonal by Löwdin's method, and our own script averages over energy, so counts and shares are approximate.", "A shell's centre is the mean energy of the middle 80% of its filled states, over all its element's atoms, and its marks are the means around their 10% and 90% points. Its count includes its share of the bonds, so a formally empty shell has one too.", "Energies are from the Fermi level, and states are counted down to −12 eV, or −17 for Cr 3d. A shell may have gaps between its marks, so its centre is a mean and needn't be a level. Weight in a distant band can pull a mark far out, and the centre too.", "Densities of states are of both spins, and are converged to about 5%, except beside narrow peaks and in dips. Those at the Fermi level are averaged over about 0.1 eV, so beside a steep edge they take in its tail.", "The rest of the states lies in shells that aren't named, such as most elements' outer s, or in no orbital, as between the atoms. Most metals' empty p shells aren't projected on, so their neighbours' counts and shares take in part of that weight.", "The remaining notes are on the crystal's structure and ground state.", "r²SCAN puts the magnetic metals Cr, Fe and Co too low in energy beside many of their compounds, so one that has been made can seem unstable, most of all where that element is among its competing phases.", "r²SCAN can give a metal moments that are too large, or that the real one lacks, and can choose the wrong order."], "values": {"filled_shells": {"Cr 3d": {"electrons_per_atom": 4.9, "centre_eV": -2.41, "lower_mark_eV": -5.0, "upper_mark_eV": -0.6}, "Mn 3d": {"electrons_per_atom": 5.5, "centre_eV": -3.19, "lower_mark_eV": -5.1, "upper_mark_eV": -1.2}, "Rh 4d": {"electrons_per_atom": 8.2, "centre_eV": -3.03, "lower_mark_eV": -5.2, "upper_mark_eV": -0.8}}, "states_at_the_fermi_level_per_eV_per_atom": 1.06, "mean_states_per_eV_per_atom_in_ranges_from_the_fermi_level": {"−1.5 to 0 eV": 1.2, "−0.3 to 0 eV": 0.91, "0 to 0.3 eV": 1.04, "0 to 1.5 eV": 0.89}, "shares_at_the_fermi_level_percent": {"Rh 4d": 72, "Cr 3d": 18, "Mn 3d": 3, "the rest": 8}, "states_at_the_fermi_level_per_eV_per_atom_of_its_element": {"Cr 3d": 0.92, "Mn 3d": 0.54, "Rh 4d": 1.01}}, "structure": {"cell": {"a": 3.79, "c": 18.949}, "sites": [["Cr", "2g", 0, 0, 0.2], ["Cr", "2g", 0, 0, 0.4005], ["Mn", "1a", 0, 0, 0], ["Rh", "1c", 0.5, 0.5, 0], ["Rh", "2e", 0, 0.5, 0.5], ["Rh", "2h", 0.5, 0.5, 0.2008], ["Rh", "2h", 0.5, 0.5, 0.4], ["Rh", "4i", 0, 0.5, 0.1014], ["Rh", "4i", 0, 0.5, 0.3003]], "relaxed_in": "r²SCAN", "starting_structure": "a calculated one from the Alexandria database"}, "ground_state": {"method": "r²SCAN", "program": "our DFT code", "energy_above_hull_meV_per_atom": 3, "magnetic_order": "antiferromagnetic"}, "notes_on_the_results": {"notes": ["Within 1.5 eV of the Fermi level the density of states, per eV and atom and averaged over about 0.1 eV, is highest (1.50) at the lower end of that range. Within 1.5 eV of the Fermi level it is lowest (0.36) at the upper end of that range."]}, "run_times": {"this_property": ["Our DFT code, r²SCAN single point with density of states (40 atoms, 7×7×7 k-mesh, 13×13×13 k-mesh for the density of states, spin-polarised): 9.4 min on 16 vCPUs (Intel Xeon)."]}}